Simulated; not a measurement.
{"material": "a (111) superlattice of perovskite SrTiO₃ and BaZrO₃, with 2 and 2 planes of cations in turn, stress-free", "wanted": "its permittivity, soft modes and gap, as a capacitor's dielectric", "series": ["a (111) superlattice of perovskite SrTiO₃ and another oxide, with 2 and 2 planes of cations in turn, stress-free: that oxide changes", "a (hkl) superlattice of perovskite SrTiO₃ and BaZrO₃, with 2 and 2 planes of cations in turn, stress-free: the layers' plane changes", "a (111) superlattice of perovskite SrTiO₃ and BaZrO₃, stress-free: the number of planes of each changes"], "method": "Plane-wave PAW DFT in VASP 6.6.1 (a patched build, r10), at 0 K and without spin, in a neutral periodic cell, Sr₄Ba₄Ti₄Zr₄O₂₄. It has a cutoff of 600 eV, mostly the GW potentials, a correction for Pulay stress, and 8 k-points, moved a quarter of a step off Γ. The learned potential PET-MAD searched for distortions from 34 shaken starts, and PBEsol relaxed its lowest minimum. Each functional relaxed the atoms and the lattice itself, and went on downhill wherever a vibration at Γ was unstable, alone or with a strain, whose stiffness was taken from the learned potential. So only distortions with this cell's period were tried. Force constants are by central differences: along all 117 directions in PBEsol, and along the soft and polar ones (30 in r²SCAN+rVV10 and 30 in the LDA) in the others, with PBEsol's between the rest. Optical permittivities and Born charges are by perturbation theory, which VASP doesn't have for meta-GGAs. So each permittivity that is labelled r²SCAN+rVV10 has that functional's structure and forces, but PBEsol's optical part and Born charges on that structure. For fields of 1 MV/cm, the atoms are relaxed at fixed strain under the field's forces on their zero-field Born charges, with the symmetry that the field leaves. Gaps are on a finer mesh through Γ. A hybrid's is for the r²SCAN+rVV10 structure, as PBEsol's gap there plus the hybrid's change from it on a coarse mesh. The dielectric-dependent hybrid is PBE0 with its share of exact exchange set to 1 over PBEsol's mean optical permittivity there.", "definitions": "Permittivities are relative and at fixed strain, for one domain with classical ions at 0 K, and have no part from moving walls, hopping defects or carriers. a, b and c are the conventional axes of the ideal perovskite structure, as this cell deforms them. Where it shears them, values along a, b and c are along the three perpendicular directions that lie nearest to them. A mean is a third of the trace. A numerical range is for every force constant being 0.1 eV/Å² stiffer or softer, and a permittivity is given as over a value where a direction that carries a dipole is too flat to resolve. The permittivity between two fields is the change in electric displacement over the change in field, each applied to the relaxed cell. An axis's soft mode is the lowest transverse vibration that gives at least a tenth of the ions' permittivity along it, or else the one that gives most. Where several give about a tenth, a slight change in the forces can change which that is. A negative frequency is an imaginary one. A polar distortion is one that allows a polarisation which the ions on their ideal sites wouldn't, and may be only a dopant's off-centring. Shifts are from the nearest ideal sites, less the anions' mean shift. Their polarisation has no part from the electrons, and includes that of the atoms that move around a dopant or vacancy, which isn't ferroelectricity. Space groups hold within 0.012 Å, and coordinations are Hoppe's effective ones. A cell's framework is the bonds of the cations on Ti's sites, up to 1.3 times each one's mean length. The cell counts as its phase while it keeps most of the ideal framework's bonds, gains few others, and keeps roughly its shape, so it may be tilted, distorted, or rebuilt around a dopant.", "known_errors": ["Against measurements, where the first method is judged by marks that were set beforehand. In these checks alone, a cell with any polar distortion counts as having a 1/ε of 0, since none of the measured crystals is ferroelectric.", "1/ε of titanates and KTaO₃ at room temperature, in r²SCAN+rVV10, PBEsol and the LDA: 5 values are off by a mean 46%, 61% and 32%, or with signs −43%, −61% and −12% (mark 20%). That misses. Scored again afterwards, with each polar cell's own permittivity: 5 values are off by a mean 36%, 42% and 32%, or with signs −33%, −41% and −12%.", "1/ε of rutile, titanates and BaZrO₃ under 50 K, in r²SCAN+rVV10, PBEsol and the LDA: 6 values are off by a mean 32%, 49% and 31%, or with signs −27%, −49% and −2.7% (mark 20%). That misses.", "1/ε between undoped oxides or their axes, in r²SCAN+rVV10, PBEsol and the LDA: 20 changes are off by 23%, 24% and 26% of their mean size (mark 50%); the sign is right in 20, 20 and 20 of 20 (mark 80%). That passes. Scored again afterwards, with each polar cell's own permittivity: 20 changes are off by 24%, 26% and 26% of their mean size; the sign is right in 20, 19 and 20 of 20.", "Whether a crystal, alloy or strained film is ferroelectric when cold, in r²SCAN+rVV10, PBEsol and the LDA: it's right in 17, 15 and 17 of 19 (mark 80%). That passes.", "SrTiO₃'s permittivity between ±1 MV/cm at room temperature, from a fit that is probably extrapolated, and which of two directions in rutile a field lowers more, in r²SCAN+rVV10, PBEsol and the LDA: 1 value is off by 39%, 54% and 17%, or with signs 39%, 54% and 17% (mark 30%); the sign is right in 1, 1 and 1 of 1 (mark 100%). That misses.", "Undoped oxides' soft modes at room temperature, in r²SCAN+rVV10, PBEsol and the LDA: 11 values are off by a mean 17%, 27% and 15%, or with signs −14%, −27% and −9% (mark 15%). That misses.", "Undoped oxides' lattice constants at room temperature, in r²SCAN+rVV10, PBEsol and the LDA: 12 values are off by a mean 0.2%, 0.3% and 1.2%, or with signs −0.2%, −0.3% and −1.2% (mark 0.5%). That passes.", "Undoped oxides' optical permittivity, which for the first method is PBEsol's on its structure, in r²SCAN+rVV10, PBEsol and the LDA: 7 values are off by a mean 15%, 16% and 15%, or with signs 15%, 16% and 15% (mark 10%). That misses.", "Undoped oxides' gaps, mostly optical ones, in HSE06, the dielectric-dependent hybrid, r²SCAN+rVV10, PBEsol and the LDA: 18 values are off by a mean 8%, 6%, 29%, 42% and 40%, or with signs −2.6%, 3.0%, −29%, −42% and −40% (mark 10%); 11 changes are off by 38%, 20%, 38%, 48% and 43% of their mean size (mark 50%); the sign is right in 10, 11, 10, 9 and 10 of 11 (mark 80%). That passes.", "No superlattice has a check against measurements.", "Undoped SrTiO₃ is slightly ferroelectric here in r²SCAN+rVV10 and PBEsol, but not in the LDA, so a change that undoes this can raise its permittivity. The real crystal isn't polar even when cold, because of its ions' quantum motion, which is left out here.", "A ferroelectric cell's permittivity is that of one frozen domain. So a dopant or strain that makes it more polar can lower it here, and yet raise it at room temperature, by bringing the Curie point nearer. No such permittivity has a check against measurements.", "A finer k-mesh moved a soft mode's force constant by up to 0.1 eV/Å² in rutile, anatase and SrTiO₃, which is about 3% of a permittivity of 100, and 30% of one of 1,000. Equivalent axes can differ by as much. Four cases were repeated whole on finer meshes, which moved their gaps by under 1%.", "In the first 63 repeats in Quantum ESPRESSO, with other potentials, PBEsol's 1/ε differed by a median 3%. Soft crystals differed more: KTaO₃'s permittivity was about 330 here and 2,500 there, and BaO's 109 and 75.", "The learned potential slightly favours polar forms. Of the first 135 cells that were searched again from another seed, two ended lower, by 1 and 4 meV per formula unit. "], "doubts": ["Some of these results are doubtful; see the notes after them."], "static_permittivity_normal_to_the_layers": {"r²SCAN+rVV10": 116, "PBEsol": 119, "LDA": 96.8}, "static_permittivity_along_a_b_c": {"r²SCAN+rVV10": [331, 334, 347], "PBEsol": [252, 312, 323], "LDA": [188, 134, 188]}, "mean_static_permittivity": {"r²SCAN+rVV10": 338, "PBEsol": 296, "LDA": 170}, "principal_static_permittivities": {"r²SCAN+rVV10": [116, 433, 464], "PBEsol": [117, 353, 418], "LDA": [95.5, 160, 254]}, "optical_permittivity_along_a_b_c": {"PBEsol on the r²SCAN+rVV10 structure": [5.55, 5.55, 5.55], "PBEsol": [5.49, 5.55, 5.53], "LDA": [5.53, 5.59, 5.54]}, "normal to the layers": {"static_permittivity's_numerical_range": {"r²SCAN+rVV10": [109, 124], "PBEsol": [111, 130], "LDA": [90.6, 113]}, "permittivity_between_fields_of_±1_MV_per_cm": {"r²SCAN+rVV10": 109, "PBEsol": 145, "LDA": 96.6}, "polarisation_gained_in_each_field_uC_per_cm2": {"r²SCAN+rVV10": [9.38, 9.8], "PBEsol": [13.34, 12.1], "LDA": [8.39, 8.54]}, "energy_stored_in_each_field_J_per_cm3": {"r²SCAN+rVV10": [4.52, 4.77], "PBEsol": [6.71, 6.15], "LDA": [4.19, 4.27]}}, "soft_mode_along_a_b_c_per_cm": {"r²SCAN+rVV10": [51, 51, 51], "PBEsol": [32, 32, 36], "LDA": [62, 78, 62]}, "its_share_of_the_ions'_permittivity": {"r²SCAN+rVV10": [0.17, 0.23, 0.73], "PBEsol": [0.27, 0.32, 0.37], "LDA": [0.54, 0.28, 0.38]}, "the_cell's_lowest_and_highest_optical_vibration_per_cm": {"PBEsol": [32, 814]}, "gap_eV": {"r²SCAN+rVV10": 2.76, "PBEsol": 2.41, "LDA": 2.42, "HSE06": 3.88, "dielectric-dependent hybrid": 3.98}, "dielectric-dependent_hybrid's_share_of_exact_exchange": 0.18, "space_group": {"r²SCAN+rVV10": "P1, with a polar distortion", "PBEsol": "P1, with a polar distortion", "LDA": "P1, with a polar distortion"}, "a_b_c_A": {"r²SCAN+rVV10": [4.05, 4.05, 4.05], "PBEsol": [4.036, 4.046, 4.038], "LDA": [3.995, 4.021, 3.997]}, "angles_deg": {"r²SCAN+rVV10": [89.9, 89.9, 89.9], "PBEsol": [89.9, 89.9, 89.9], "LDA": [89.9, 89.8, 89.9]}, "volume_per_formula_unit_A3": {"r²SCAN+rVV10": 66.43, "PBEsol": 65.94, "LDA": 64.22}, "mean_polar_shift_of_Ti_along_a_b_c_A": {"r²SCAN+rVV10": [-0.006, -0.005, -0.007], "PBEsol": [-0.051, 0.009, 0.029], "LDA": [-0.017, -0.005, 0.0]}, "polarisation_of_the_ions'_shifts_by_formal_charges_uC_per_cm2": {"r²SCAN+rVV10": 1.4, "PBEsol": 6.7, "LDA": 1.6}, "mean_angle_at_the_anions_that_join_octahedra_deg": {"r²SCAN+rVV10": 173.5, "PBEsol": 170.9, "LDA": 170.3}, "what_explains_them_in_r²SCAN+rVV10": {"by_element": {"Sr": {"mean_bond_A": 2.81, "shortest_bond_A": 2.695, "coordination": 11.3, "largest_shift_A": 0.14, "mean_PBEsol_born_charge_along_a_b_c_e": [2.55, 2.55, 2.55]}, "Ba": {"mean_bond_A": 2.878, "shortest_bond_A": 2.771, "coordination": 11.8, "largest_shift_A": 0.08, "mean_PBEsol_born_charge_along_a_b_c_e": [2.75, 2.75, 2.75]}, "Ti": {"mean_bond_A": 1.977, "shortest_bond_A": 1.953, "coordination": 6.0, "largest_shift_A": 0.07, "mean_PBEsol_born_charge_along_a_b_c_e": [6.79, 6.79, 6.79]}, "Zr": {"mean_bond_A": 2.08, "shortest_bond_A": 2.063, "coordination": 6.0, "largest_shift_A": 0.09, "mean_PBEsol_born_charge_along_a_b_c_e": [6.5, 6.5, 6.5]}, "O": {"largest_shift_A": 0.21, "mean_PBEsol_born_charge_along_a_b_c_e": [-3.1, -3.1, -3.1]}}, "framework's_bonds": {"ideal": 48, "lost": 0, "new": 0}, "valence_edge": {"over_the_mean_potential_at_the_oxygen_cores_eV": 121.95, "elements'_shares": {"O": 0.98}}, "conduction_edge": {"over_the_mean_potential_at_the_oxygen_cores_eV": 124.71, "elements'_shares": {"Ti": 0.81, "Zr": 0.11}}}, "changes": {"from": "perovskite SrTiO₃, stress-free", "1000 over the mean static permittivity": {"r²SCAN+rVV10": 1.5, "PBEsol": 0.3, "LDA": 4.4, "methods_agree_on_the_sign": "too close to tell"}, "the gap, in eV": {"r²SCAN+rVV10": 0.38, "PBEsol": 0.29, "LDA": 0.44, "HSE06": 0.39, "dielectric-dependent hybrid": 0.56, "methods_agree_on_the_sign": "yes"}}, "r²SCAN+rVV10_structure": {"cell_A": [[4.048, -4.048, 0.0], [4.058, 4.058, 8.105], [-4.047, -4.048, 8.094]], "fractional_positions": {"Sr": "0.4999 0.0145 0.4951; 0.4999 0.2502 0.7499; 0.9999 0.0145 0.9951; 0.9999 0.2502 0.2499", "Ba": "0.0000 0.4907 0.5031; 0.0001 0.7512 0.7496; 0.5000 0.4907 0.0031; 0.5001 0.7512 0.2496", "Ti": "0.9999 0.1295 0.6235; 0.9999 0.3672 0.8775; 0.4999 0.1295 0.1235; 0.4999 0.3672 0.3775", "Zr": "0.5000 0.6195 0.6268; 0.5000 0.8836 0.8721; 0.0000 0.6195 0.1268; 0.0000 0.8836 0.3721", "O": "0.9706 0.0112 0.5014; 0.2564 0.0112 0.7296; 0.0232 0.2468 0.7525; 0.7714 0.0120 0.7582; 0.4706 0.0112 0.0014; 0.2714 0.0120 0.2582; 0.7564 0.0112 0.2296; 0.5232 0.2468 0.2525; 0.2410 0.2462 0.4891; 0.7368 0.2468 0.5117; 0.4879 0.4873 0.4998; 0.2485 0.4879 0.7623; 0.7624 0.4872 0.7508; 0.5160 0.7526 0.7481; 0.2368 0.2468 0.0117; 0.9879 0.4873 0.9998; 0.2624 0.4872 0.2508; 0.0160 0.7526 0.2481; 0.2442 0.7527 0.5071; 0.7410 0.2462 0.9891; 0.7485 0.4879 0.2623; 0.7418 0.7516 0.4919; 0.2418 0.7516 0.9919; 0.7442 0.7527 0.0071"}}, "notes_on_the_results": {"doubts": ["The functionals differ more than twofold on the polarisation of its ions' shifts, so their static permittivities are for different states.", "In r²SCAN+rVV10, PBEsol and the LDA the cell is polar, so its permittivity may be a frozen ferroelectric's, and far from that at room temperature."]}, "run_times": ["a search with the learned potential PET-MAD, 3 runs (20 to 40 atoms): 70 to 430 s each on 16 vCPUs (AMD EPYC, Intel Xeon).", "PBEsol relaxation in VASP, 3 runs (40 atoms): 354 to 1,241 s each on 32 vCPUs (AMD EPYC, Intel Xeon).", "PBEsol forces on displaced atoms in VASP, 7 runs (40 atoms): 1,703 to 2,681 s each on 32 vCPUs (AMD EPYC, Intel Xeon).", "r²SCAN+rVV10 relaxation in VASP, 5 runs (40 atoms): 745 to 1,746 s each on 32 vCPUs (AMD EPYC).", "PBEsol permittivity and Born charges by perturbation theory in VASP, 2 runs (40 atoms): 2,466 to 3,869 s each on 32 vCPUs (AMD EPYC).", "r²SCAN+rVV10 forces on displaced atoms in VASP, 8 runs (40 atoms): 733 to 1,637 s each on 32 vCPUs (AMD EPYC, Intel Xeon).", "r²SCAN+rVV10 relaxation under constant forces in VASP, 3 runs (40 atoms): 867 to 1,874 s each on 32 vCPUs (AMD EPYC).", "r²SCAN+rVV10 levels on a fine mesh in VASP (40 atoms): 1,013 s on 32 vCPUs (AMD EPYC).", "PBEsol relaxation under constant forces in VASP, 3 runs (40 atoms): 406 to 1,299 s each on 32 vCPUs (AMD EPYC).", "PBEsol levels on a fine mesh in VASP, 2 runs (40 atoms): 729 to 806 s each on 32 vCPUs (AMD EPYC).", "LDA relaxation in VASP (40 atoms): 1,127 s on 32 vCPUs (AMD EPYC).", "LDA forces on displaced atoms in VASP, 4 runs (40 atoms): 352 to 1,627 s each on 32 vCPUs (AMD EPYC).", "LDA permittivity and Born charges by perturbation theory in VASP (40 atoms): 3,390 s on 32 vCPUs (AMD EPYC).", "LDA relaxation under constant forces in VASP, 2 runs (40 atoms): 511 to 592 s each on 32 vCPUs (AMD EPYC).", "LDA levels on a fine mesh in VASP (40 atoms): 648 s on 32 vCPUs (AMD EPYC).", "HSE06 single point in VASP, 3 runs (20 to 40 atoms): 317 to 1,375 s each on 32 vCPUs (AMD EPYC).", "dielectric-dependent hybrid single point in VASP (40 atoms): 713 s on 32 vCPUs (AMD EPYC).", "PBEsol relaxation in VASP, 6 runs (20 atoms): 125 to 1,376 s each on 16 vCPUs (AMD EPYC, Intel Xeon).", "PBEsol forces on displaced atoms in VASP, 3 runs (20 atoms): 1,087 to 1,289 s each on 16 vCPUs (AMD EPYC).", "r²SCAN+rVV10 relaxation in VASP, 4 runs (20 atoms): 293 to 1,271 s each on 16 vCPUs (AMD EPYC, Intel Xeon).", "PBEsol permittivity and Born charges by perturbation theory in VASP, 2 runs (20 atoms): 784 to 1,308 s each on 16 vCPUs (AMD EPYC).", "r²SCAN+rVV10 forces on displaced atoms in VASP, 5 runs (20 atoms): 593 to 1,099 s each on 16 vCPUs (AMD EPYC).", "LDA relaxation in VASP, 2 runs (20 atoms): 296 to 856 s each on 16 vCPUs (AMD EPYC).", "LDA forces on displaced atoms in VASP, 3 runs (20 atoms): 135 to 508 s each on 16 vCPUs (AMD EPYC).", "PBEsol levels on a fine mesh in VASP, 2 runs (20 atoms): 147 to 176 s each on 16 vCPUs (AMD EPYC, Intel Xeon)."]}